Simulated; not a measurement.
{"formula": "RbBe4P3", "space_group": "P4/mmm", "property": "band gap", "method": {"name": "HSE06, without phonons or spin–orbit coupling, but for the values that name the coupling", "program": "dft", "known_error": "In our tests on 150 semiconductors to which it gave 1 to 4 eV, HSE06 missed the measured gap by 0.3 eV on average, and was up to about 1 eV too narrow in ionic ones."}, "values": {"band_gap_eV": 1.37, "gap_type": "indirect", "valence_top_at": "Γ", "conduction_bottom_at": "M", "least_direct_gap_eV": 1.61, "least_direct_gap_at": "Γ", "band_gap_with_spin_orbit_eV": 1.35}, "structure": {"cell": {"a": 3.652, "c": 9.781}, "sites": [["Rb", "1a", 0, 0, 0], ["Be", "4i", 0, 0.5, 0.3564], ["P", "1b", 0, 0, 0.5], ["P", "2h", 0.5, 0.5, 0.239]], "relaxed_in": "r²SCAN", "starting_structure": "a calculated one, made by putting other elements into a structure from the Materials Project or the Crystallography Open Database and relaxing it with the learned potential PET-OMat"}, "ground_state": {"method": "r²SCAN", "program": "dft", "energy_above_hull_meV_per_atom": 0, "band_gap_eV": 1.1, "magnetic_order": "none"}, "notes_on_the_results": {"notes": ["The gap with spin–orbit coupling is HSE06's, less the 0.02 eV that the coupling takes from the gap in r²SCAN on this structure."]}, "run_times": {"this_property": ["HSE06 single point (8 atoms, 128 k-points): 17 s on 16 vCPUs (Intel Xeon).", "r²SCAN+SOC single point with band energies (8 atoms, 100 k-points, with a search for the band edges over many further k-points): 9 s on 16 vCPUs (Intel Xeon).", "Together these used 6.9 vCPU-minutes.", "Of these, the runs added for a study of the band edges with spin–orbit coupling (methods run: r²SCAN+SOC) used 2.4 vCPU-minutes.", "A calculation may also rest on runs that weren't added for it."]}}